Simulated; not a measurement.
{"formula": "Ni2RuPtAl4", "space_group": "R-3m", "property": "orbital make-up of the electronic states", "method": {"name": "r²SCAN, with Löwdin's projections of the states", "program": "our DFT code", "known_error": "In our tests on 61 crystals, our DFT code and VASP agreed within 0.05 eV on a centre and 1 point on a share nine times in ten, but another choice of orbitals often changes a share by 10 to 60% of itself, and typically moves a centre by 0.1 eV, or by 0.3 for an early metal's d and 0.7 for a metal's p."}, "notes": ["Our DFT code projects the states on free atoms' orbitals, made orthogonal by Löwdin's method, and our own script averages over energy, so counts and shares are approximate.", "A shell's centre is the mean energy of the middle 80% of its filled states, over all its element's atoms, and its marks are the means around their 10% and 90% points. Its count includes its share of the bonds, so a formally empty shell has one too.", "Energies are from the Fermi level, and states are counted down to −12 eV, or −17 for Al 3p. A shell may have gaps between its marks, so its centre is a mean and needn't be a level. Weight in a distant band can pull a mark far out, and the centre too.", "Densities of states are of both spins, and are converged to about 5%, except beside narrow peaks and in dips. Those at the Fermi level are averaged over about 0.1 eV, so beside a steep edge they take in its tail.", "The rest of the states lies in shells that aren't named, such as most elements' outer s, or in no orbital, as between the atoms. Most metals' empty p shells aren't projected on, so their neighbours' counts and shares take in part of that weight.", "These states are calculated without spin–orbit coupling, which would split Pt 5d."], "caution": "The crystal's structure or ground state is in some doubt; see the notes after the results.", "structure": {"cell": {"a": 4.162, "c": 20.613}, "sites": [["Ni", "6c", 0, 0, 0.2525], ["Ru", "3a", 0, 0, 0], ["Pt", "3b", 0, 0, 0.5], ["Al", "6c", 0, 0, 0.1225], ["Al", "6c", 0, 0, 0.3737]], "relaxed_in": "r²SCAN", "starting_structure": "a calculated one from the Alexandria database"}, "values": {"filled_shells": {"Ni 3d": {"electrons_per_atom": 8.9, "centre_eV": -2.22, "lower_mark_eV": -3.9, "upper_mark_eV": -1.1}, "Ru 4d": {"electrons_per_atom": 7.7, "centre_eV": -2.75, "lower_mark_eV": -5.4, "upper_mark_eV": -1.0}, "Pt 5d": {"electrons_per_atom": 9.1, "centre_eV": -4.74, "lower_mark_eV": -6.7, "upper_mark_eV": -2.3}, "Al 3p": {"electrons_per_atom": 2.2, "centre_eV": -4.65, "lower_mark_eV": -8.5, "upper_mark_eV": -1.3}}, "states_at_the_fermi_level_per_eV_per_atom": 0.64, "mean_states_per_eV_per_atom_in_ranges_from_the_fermi_level": {"−1.5 to 0 eV": 0.53, "−0.3 to 0 eV": 0.67, "0 to 0.3 eV": 0.42, "0 to 1.5 eV": 0.33}, "shares_at_the_fermi_level_percent": {"Ni 3d": 35, "Al 3p": 26, "Ru 4d": 17, "Pt 5d": 12, "the rest": 11}, "states_at_the_fermi_level_per_eV_per_atom_of_its_element": {"Ni 3d": 0.9, "Ru 4d": 0.86, "Pt 5d": 0.6, "Al 3p": 0.33}}, "ground_state": {"method": "r²SCAN", "program": "our DFT code", "energy_above_hull_meV_per_atom": 70, "magnetic_order": "none", "kind_of_order_is_decided_in_this_method": false}, "notes_on_the_results": {"notes": ["Within 1.5 eV of the Fermi level the density of states, per eV and atom and averaged over about 0.1 eV, is highest (1.34) at the lower end of that range. Within 1.5 eV of the Fermi level it is lowest (0.18) at −0.65 eV.", "The remaining notes are on the crystal's structure and ground state.", "The magnetic order is undecided, since the lowest states are too close to rank with confidence."]}, "run_times": {"this_property": ["Our DFT code, r²SCAN single point with density of states (8 atoms, 10×10×10 k-mesh, 19×19×19 k-mesh for the density of states): 18 s on 16 vCPUs (AMD EPYC)."]}}